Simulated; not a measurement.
{"formula": "Gd2GaSbO7", "space_group": "Imma", "property": "effective masses", "method": {"name": "r²SCAN without spin–orbit coupling or phonons, as the bare bands' conductivity masses, averaged over each edge's carriers at 300 K", "program": "The DFT code and BoltzTraP2 26.3.1", "known_error": "We have no test on magnets, whose masses depend strongly on the functional."}, "notes": ["A carrier's mass is the harmonic mean over directions.", "The distance to the next band is the least at one k-point, among the states within 0.1 eV of the edge.", "The moments are held in their order, which a real crystal may have lost at 300 K. Another order, even of nearly the same energy, can halve or double a heavy mass.", "Coordinates of k are in the reciprocal axes of the conventional cell.", "The remaining notes are on the crystal's structure and ground state.", "The gap in r²SCAN is typically 20 to 30% too narrow, by our tests.", "r²SCAN can choose the wrong magnetic order, or give one to a crystal that really has none."], "caution": "Some of these results are doubtful; see the notes after them.", "structure": {"cell": {"a": 7.212, "b": 7.331, "c": 10.262}, "sites": [["Gd", "4a", 0, 0, 0], ["Gd", "4c", 0.25, 0.25, 0.25], ["Ga", "4d", 0.25, 0.25, 0.75], ["Sb", "4b", 0, 0, 0.5], ["O", "4e", 0, 0.25, 0.1261], ["O", "4e", 0, 0.25, 0.4213], ["O", "4e", 0, 0.25, 0.8313], ["O", "16j", 0.2026, 0.0408, 0.6254]], "relaxed_in": "r²SCAN", "starting_structure": "a calculated one from the Materials Project"}, "values": {"electron_mass_mₑ": 0.39, "electron_masses_by_direction_mₑ": {"along a": 0.37, "along c": 0.4, "along b": 0.41}, "electron_density_of_states_mass_mₑ": 0.38, "effective_density_of_conduction_states_at_300_K_per_cm3": 5.9e+18, "conduction_bottom_at": "Γ", "distance_to_the_next_conduction_band_of_its_spin_eV": 0.87, "hole_mass_mₑ": 2.6, "hole_masses_by_direction_mₑ": {"along a": 1.8, "along c": 3.2, "along b": 4.0}, "hole_density_of_states_mass_mₑ": 5.6, "effective_density_of_valence_states_at_300_K_per_cm3": 3.3e+20, "valence_top_at": "near k = (0.63, 0, 0)", "distance_to_the_next_valence_band_of_its_spin_eV": 0.15}, "ground_state": {"method": "r²SCAN", "program": "dft", "energy_above_hull_meV_per_atom": 1, "magnetic_order": "antiferromagnetic"}, "notes_on_the_results": {"notes": ["HSE06 puts the valence top at Γ, so the holes' masses may differ from these."]}, "run_times": {"this_property": ["r²SCAN single point with band energies, 6 runs (22 atoms, 5×5×5 k-mesh, spin-polarised): from 40 s (bands at 267 k-points) to 2.1 min (bands at 320 k-points) on 16 vCPUs (Intel Xeon), summing to 8.7 min.", "BoltzTraP2, band interpolation and Boltzmann transport (22 atoms, 8 bands, 620 irreducible k-points): 7 s on 4 vCPUs (AMD EPYC).", "Together these used 2.3 vCPU-hours."]}}